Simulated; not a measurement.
{"formula": "Li2CaTa2O7", "space_group": "Pnma", "property": "relaxed structure and formation energy", "method": {"name": "r²SCAN", "program": "dft", "known_error": "On oxides and halides in our tests, it missed measured formation enthalpies by 0.07 eV per atom and volumes by 1% on average. Its competing phases and elements may have used any of our builds. Put on one zero, their energies agreed within 0.13 meV per atom in nine of ten, but about one magnetic run in fifty ended in another state."}, "notes": ["A learned potential took the relaxation's first steps, and DFT finished it. No distortion of lower symmetry was looked for, except any that an order of spins or orbitals brings, so the crystal may be unstable against one.", "The values with spin–orbit coupling rest on a further run, with no atom moved. All the others leave it out.", "The hull is built from a list of measured and predicted phases of these elements, in the same method. Most of those were relaxed by a learned potential and then loosely by DFT, which in a few left the potential's cell as it was.", "In our tests the cohesive energies of 22 transition metals missed by 0.4 eV per atom on average, and a compound carries its elements' errors in proportion.", "A label such as O1 counts that element's sites, in the structure's order.", "The formation energy is relative to bcc Li, fcc Ca, bcc Ta and O₂ molecules.", "In a wide-gap oxide of Ti, V, Nb, Ta, Mo or W, the gap in r²SCAN is typically 0 to 15% below the measured edge of absorption, by our tests."], "structure": {"cell": {"a": 5.516, "b": 18.186, "c": 5.446}, "sites": [["Li", "8d", 0.0101, 0.0122, 0.2478], ["Ca", "4c", 0.2044, 0.25, 0.9985], ["Ta", "8d", 0.2399, 0.1375, 0.5013], ["O", "4c", 0.2713, 0.25, 0.4204], ["O", "8d", 0.0309, 0.665, 0.2824], ["O", "8d", 0.0423, 0.1311, 0.2073], ["O", "8d", 0.2425, 0.0361, 0.5496]], "relaxed_in": "r²SCAN", "before_relaxation": {"source": "a calculated one from the Materials Project", "space_group": "Pnma", "cell": {"a": 5.522, "b": 18.165, "c": 5.456}, "sites": [["Li", "8d", 0.0079, 0.0125, 0.2487], ["Ca", "4c", 0.2067, 0.25, 0.9981], ["Ta", "8d", 0.2413, 0.1372, 0.5016], ["O", "4c", 0.271, 0.25, 0.4211], ["O", "8d", 0.0295, 0.6647, 0.2813], ["O", "8d", 0.0417, 0.1308, 0.2084], ["O", "8d", 0.2434, 0.0354, 0.5493]]}}, "values": {"formation_energy_eV_per_atom": -3.047, "energy_above_hull_meV_per_atom": 0, "cohesive_energy_eV_per_atom": 6.47, "band_gap_eV": 3.51, "gap_is_direct": false, "least_direct_gap_eV": 3.52, "density_g_per_cm3": 6.42, "volume_Å3_per_atom": 11.38, "magnetic_order": "none", "formation_energy_with_spin_orbit_eV_per_atom": -3.044, "band_gap_with_spin_orbit_eV": 3.48, "least_direct_gap_with_spin_orbit_eV": 3.5, "dimensions_of_bonding": 3, "is_polar": false, "nearest_neighbours_Å": {"Ta–O": 1.86, "Li–O": 1.95, "Ca–O": 2.33}, "neighbours": {"Li": "5 O at 1.95 to 2.23 Å [distorted LiO₅ trigonal bipyramid]", "Ca": "8 O at 2.33 to 2.60 Å [2 more O at 3.16 to 3.17 Å]", "Ta": "6 O at 1.86 to 2.10 Å [TaO₆ octahedron, uneven bonds, angles 82 to 100°]", "O1 and O2": "2 Ta at 1.97 to 2.10 Å (149 to 154° apart) and 2 Ca at 2.33 to 2.53 Å", "O3": "2 Ta at 1.94 and 2.02 Å, 1 Li at 2.18 Å and 1 Ca at 2.60 Å", "O4": "1 Ta at 1.86 Å and 4 Li at 1.95 to 2.23 Å"}, "shortest_distances_of_other_pairs_Å": {"Li–Li": 2.74, "Li–Ta": 2.95, "Ca–Ta": 3.28, "Ca–Ca": 3.86, "Ta–Ta": 3.87}, "lowest_mixture_of_other_formulas": [{"formula": "Li3TaO4", "space_group": "C2/c", "share_of_atoms": 0.444, "formation_energy_eV_per_atom": -2.71, "structure_is_from": "the Materials Project"}, {"formula": "Ca2Ta2O7", "space_group": "P2_1", "share_of_atoms": 0.306, "formation_energy_eV_per_atom": -3.328, "structure_is_by_analogy": true}, {"formula": "CaTa2O6", "space_group": "Pnma", "share_of_atoms": 0.25, "formation_energy_eV_per_atom": -3.29, "structure_is_from": "the Materials Project"}], "energy_above_that_mixture_meV_per_atom": -2}, "notes_on_the_results": {"notes": ["Through its 5 O, Li shares edges with 4 Li and 2 Ta, and corners with 4 Li (Li–O–Li 139 to 141°), 1 Ca and 2 Ta. Through its 8 O, Ca shares faces with 2 Ta, edges with 2 Ca and 4 Ta, and corners with 2 Li, 2 Ca and 2 Ta. Through its 6 O, Ta shares a face with 1 Ca, edges with 2 Li and 2 Ca, and corners with 2 Li, 1 Ca and 5 Ta (Ta–O–Ta 149 to 157°).", "Another structure of this formula, one from the Materials Project in space group Cmcm, lies 6 meV per atom above the crystal.", "The relaxed crystal is itself among the listed phases, one from the Materials Project, and the Materials Project or the COD lists a sample in its space group.", "No moments survive from a start with parallel spins.", "The band gap is indirect, from a point near k = (0, 0, 0.1) to Γ. At their nearest, the two edges' k-points lie 0.12 Å⁻¹ apart. The least direct gap lies at Γ. Here k is in the reciprocal axes of the conventional cell."]}, "run_times": {"relaxation_and_ground_state": ["The learned potential PET-MAD, first guess at the structure, which DFT may not use (48 atoms): 16 s on 4 vCPUs (AMD EPYC).", "r²SCAN single point, 2 runs (48 atoms): 14 s (18 k-points, spin-polarised) and 21 s (72 k-points) on 16 vCPUs (AMD EPYC).", "r²SCAN single point (48 atoms, 12 k-points): 15 s on 4 vCPUs (Intel Xeon).", "r²SCAN relaxation (48 atoms, 18 k-points, 6 steps): 16 s on 16 vCPUs (AMD EPYC).", "r²SCAN single point with band energies, 2 runs (48 atoms, 18 k-points): 13 s (bands at 12 k-points) and 22 s (bands at 43 k-points) on 16 vCPUs (AMD EPYC).", "r²SCAN+SOC single point with band energies (48 atoms, 12 k-points, bands at 14 k-points): 31 s on 16 vCPUs (AMD EPYC).", "Together these used 33 vCPU-minutes."]}}